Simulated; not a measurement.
{"formula": "TiNb2Pd8", "space_group": "C2/m", "property": "relaxed structure and formation energy", "method": {"name": "r²SCAN", "program": "dft", "known_error": "On alloys and other crystals with few anions or none in our tests, it missed measured formation enthalpies by 0.05 eV per atom and volumes by 1.5% on average. Its competing phases and elements may have used any of our builds. Put on one zero, their energies agreed within 0.13 meV per atom in nine of ten, but about one magnetic run in fifty ended in another state."}, "notes": ["A learned potential took the relaxation's first steps, and DFT finished it. No distortion of lower symmetry was looked for, except any that an order of spins or orbitals brings, so the crystal may be unstable against one.", "The hull is built from a list of measured and predicted phases of these elements, in the same method. Most of those were relaxed by a learned potential and then loosely by DFT, which in a few left the potential's cell as it was.", "In our tests the cohesive energies of 22 transition metals missed by 0.4 eV per atom on average, and a compound carries its elements' errors in proportion.", "The states at the Fermi level are averaged over about 0.1 eV.", "A label such as Pd1 counts that element's sites, in the structure's order.", "The formation energy is relative to ω-Ti (lower in r²SCAN than its usual form), bcc Nb and fcc Pd (ferromagnetic in r²SCAN, unlike the real metal; the moments lower that metal by about 10 meV per Pd atom).", "Our list of phases has no other structure of this formula, so none was compared."], "structure": {"cell": {"a": 14.065, "b": 3.962, "c": 6.41, "beta": 108.42}, "sites": [["Ti", "2a", 0, 0, 0], ["Nb", "4i", 0.2809, 0, 0.3436], ["Pd", "4i", 0.0992, 0, 0.4467], ["Pd", "4i", 0.179, 0, 0.9109], ["Pd", "4i", 0.3583, 0, 0.8109], ["Pd", "4i", 0.4587, 0, 0.266]], "relaxed_in": "r²SCAN", "before_relaxation": {"source": "a calculated one from the Alexandria database", "space_group": "C2/m", "cell": {"a": 14.229, "b": 3.987, "c": 6.439, "beta": 108}, "sites": [["Ti", "2a", 0, 0, 0], ["Nb", "4i", 0.2804, 0, 0.3452], ["Pd", "4i", 0.0981, 0, 0.4465], ["Pd", "4i", 0.1791, 0, 0.9105], ["Pd", "4i", 0.359, 0, 0.8116], ["Pd", "4i", 0.4583, 0, 0.2661]]}}, "values": {"formation_energy_eV_per_atom": -0.436, "energy_above_hull_meV_per_atom": 83, "cohesive_energy_eV_per_atom": 5.01, "band_gap_eV": 0.0, "states_at_fermi_level_per_eV_per_atom": 0.57, "unenhanced_sommerfeld_coefficient_mJ_per_K2_per_mol_of_atoms": 1.34, "density_g_per_cm3": 10.63, "volume_Å3_per_atom": 15.4, "magnetic_order": "none", "dimensions_of_bonding": 3, "is_polar": false, "nearest_neighbours_Å": {"Nb–Pd": 2.67, "Ti–Pd": 2.75}, "neighbours": {"Ti": "12 Pd at 2.75 to 2.80 Å [cuboctahedron]", "Nb": "10 Pd at 2.67 to 2.85 Å and 2 Nb at 3.13 Å [cuboctahedron]", "Pd1": "3 Nb (2 at 2.67 and 1 at 2.83 Å), 1 Ti at 2.76 Å and 8 Pd at 2.76 to 3.08 Å [cuboctahedron]", "Pd2": "3 Nb (1 at 2.69 and 2 at 2.74 Å), 8 Pd at 2.75 to 2.83 Å and 1 Ti at 2.75 Å [cuboctahedron]", "Pd3": "3 Nb (2 at 2.74 and 1 at 2.85 Å), 7 Pd at 2.76 to 2.82 Å and 2 Ti at 2.80 Å [cuboctahedron]", "Pd4": "1 Nb at 2.70 Å, 9 Pd at 2.75 to 2.99 Å and 2 Ti at 2.79 Å [cuboctahedron]"}, "shortest_distances_of_other_pairs_Å": {"Ti–Nb": 3.87, "Ti–Ti": 3.96}, "lowest_mixture_of_other_formulas": [{"formula": "TiPd3", "space_group": "P6_3/mmc", "share_of_atoms": 0.364, "formation_energy_eV_per_atom": -0.658, "structure_is_from": "the Materials Project"}, {"formula": "NbPd3", "space_group": "Pmmn", "share_of_atoms": 0.364, "formation_energy_eV_per_atom": -0.442, "structure_is_from": "the Materials Project"}, {"formula": "NbPd2", "space_group": "Immm", "share_of_atoms": 0.273, "formation_energy_eV_per_atom": -0.436, "structure_is_from": "the Materials Project"}], "energy_above_that_mixture_meV_per_atom": 83}, "notes_on_the_results": {"notes": ["No lower state came from starting with parallel or opposed spins."]}, "run_times": {"relaxation_and_ground_state": ["The learned potential PET-MAD, first guess at the structure, which DFT may not use (11 atoms): 9 s on 4 vCPUs (AMD EPYC).", "r²SCAN single point, 5 runs (11 atoms): from 18 s (200 k-points, light settings) to 34 s (72 k-points, spin-polarised) on 4 vCPUs (Intel Xeon), summing to 2.4 min.", "r²SCAN single point, 9 runs: from 13 s (11 atoms, 200 k-points, spin-polarised, light settings) to 50 s (22 atoms, 96 k-points, spin-polarised, light settings) on 16 vCPUs (Intel Xeon), summing to 4.0 min.", "r²SCAN relaxation (11 atoms, 240 k-points, 6 steps): 21 s on 16 vCPUs (Intel Xeon).", "r²SCAN single point with band energies (11 atoms, 288 k-points, bands at 348 k-points): 48 s on 16 vCPUs (Intel Xeon).", "Together these used 93 vCPU-minutes."]}}